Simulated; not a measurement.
{"formula": "Hf2PdSi2", "space_group": "Immm", "property": "Bader charges", "method": {"name": "r²SCAN, with Bader's analysis of the density", "program": "our DFT code", "known_error": "In our tests on over 100 crystals, our DFT code's and VASP's mean charges of an element differed by 0.01 e in the median, and by about 0.3 e at most, in perchlorates, where our DFT code's match a calculation with all the electrons."}, "notes": ["A Bader charge is not an oxidation state: in a salt it's usually smaller, and in an alloy it also counts how the atoms share the space.", "Our own script averages the atoms' charges, and gives any maximum of the density on a bond between two like atoms of a non-metal or metalloid to those atoms.", "Electrons between the atoms, as in an electride, count as an atom's unless the density has a maximum there.", "The values leave out spin–orbit coupling."], "structure": {"cell": {"a": 3.793, "b": 5.371, "c": 8.087}, "sites": [["Hf", "4i", 0, 0, 0.2962], ["Pd", "2b", 0, 0.5, 0.5], ["Si", "4g", 0, 0.2812, 0]], "relaxed_in": "r²SCAN", "starting_structure": "a calculated one from the Alexandria database"}, "values": {"mean_charges_e": {"Hf": 1.51, "Pd": -1.25, "Si": -0.89}, "mean_basin_volumes_Å3": {"Hf": 14.4, "Pd": 19.4, "Si": 17.1}}, "ground_state": {"method": "r²SCAN", "program": "our DFT code", "energy_above_hull_meV_per_atom": 47, "magnetic_order": "none"}, "run_times": {"this_property": ["Our DFT code, r²SCAN single point with Bader charges (5 atoms, 1,080 k-points): 32 s on 4 vCPUs (Intel Xeon)."]}}